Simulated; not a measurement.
{"formula": "C12H14O2S", "space_group": "P2_1", "property": "orbital make-up of the electronic states", "method": {"name": "r²SCAN+rVV10, with Löwdin's projections of the states", "program": "our DFT code", "known_error": "In our tests on 61 crystals, our DFT code and VASP agreed within 0.05 eV on a centre and 1 point on a share nine times in ten, but another choice of orbitals often changes a share by 10 to 60% of itself, and typically moves a centre by 0.1 eV, or by 0.3 for an early metal's d and 0.7 for a metal's p."}, "notes": ["Our DFT code projects the states on free atoms' orbitals, made orthogonal by Löwdin's method, and our own script averages over energy, so counts and shares are approximate.", "A shell's centre is the mean energy of the middle 80% of its filled states, over all its element's atoms, and its marks are the means around their 10% and 90% points. Its count includes its share of the bonds, so a formally empty shell has one too.", "What a shell has below the lowest energy that is counted, as in the 2s bands of N, O and F, is left out, so its count can be short.", "Energies are from the valence-band top, and states are counted down to −12 eV. A shell may have gaps between its marks, so its centre is a mean and needn't be a level. Weight in a distant band can pull a mark far out, and the centre too.", "The shares of the highest filled and the lowest empty state are means over any states that are degenerate with them. Those within 0.3 eV can differ, since a flatter band nearby can outweigh that state.", "The rest of the states lies in shells that aren't named, such as most elements' outer s, or in no orbital, as between the atoms.", "The remaining notes are on the crystal's structure and ground state.", "In a crystal of molecules, the gap in r²SCAN+rVV10 was typically 35 to 45% narrower than by G₀W₀ in our tests."], "structure": {"cell": {"a": 8.202, "b": 5.803, "c": 11.081, "beta": 105.36}, "sites": [["C", "2a", 0.0109, 0.016, 0.2501], ["C", "2a", 0.0074, 0.8192, 0.1613], ["C", "2a", 0.0026, 0.9223, 0.615], ["C", "2a", 0.1412, 0.2856, 0.4152], ["C", "2a", 0.1351, 0.6526, 0.7746], ["C", "2a", 0.1483, 0.0827, 0.3503], ["C", "2a", 0.1435, 0.8522, 0.708], ["C", "2a", 0.1623, 0.6768, 0.1668], ["C", "2a", 0.295, 0.7918, 0.1101], ["C", "2a", 0.3666, 0.0172, 0.1735], ["C", "2a", 0.4347, 0.6162, 0.1131], ["C", "2a", 0.4588, 0, 0.3115], ["H", "2a", 0.0046, 0.0822, 0.565], ["H", "2a", 0.1183, 0.5192, 0.1143], ["H", "2a", 0.2499, 0.3335, 0.4904], ["H", "2a", 0.2235, 0.6268, 0.2636], ["H", "2a", 0.2413, 0.5974, 0.8499], ["H", "2a", 0.2317, 0.8355, 0.0127], ["H", "2a", 0.2577, 0.9547, 0.7291], ["H", "2a", 0.2677, 0.1481, 0.1591], ["H", "2a", 0.3855, 0.4713, 0.0516], ["H", "2a", 0.4579, 0.0828, 0.1255], ["H", "2a", 0.4373, 0.3761, 0.6709], ["H", "2a", 0.4596, 0.1935, 0.9154], ["H", "2a", 0.5065, 0.1683, 0.35], ["H", "2a", 0.4834, 0.5478, 0.2079], ["O", "2a", 0.1233, 0.2785, 0.9196], ["O", "2a", 0.4181, 0.0139, 0.5407], ["S", "2a", 0.333, 0.9073, 0.4168]], "relaxed_in": "r²SCAN+rVV10", "starting_structure": "a measured one from the Crystallography Open Database"}, "values": {"filled_shells": {"C 2p": {"electrons_per_atom": 2.9, "centre_eV": -4.73, "lower_mark_eV": -8.9, "upper_mark_eV": -1.5}, "H 1s": {"electrons_per_atom": 0.7, "centre_eV": -5.09, "lower_mark_eV": -9.4, "upper_mark_eV": -2.5}, "O 2p": {"electrons_per_atom": 4.7, "centre_eV": -3.02, "lower_mark_eV": -6.3, "upper_mark_eV": -0.4}, "S 3p": {"electrons_per_atom": 2.8, "centre_eV": -4.59, "lower_mark_eV": -8.3, "upper_mark_eV": -0.4}}, "shares_within_0.3_eV_of_the_valence_band_top_percent": {"O 2p": 45, "C 2p": 21, "S 3p": 21, "H 1s": 3, "the rest": 10}, "shares_within_0.3_eV_of_the_conduction_band_bottom_percent": {"C 2p": 76, "O 2p": 17, "H 1s": 1, "S 3p": 1, "the rest": 5}, "shares_of_the_highest_filled_state_percent": {"O 2p": 42, "C 2p": 23, "S 3p": 22, "H 1s": 3, "the rest": 10}, "shares_of_the_lowest_empty_state_percent": {"C 2p": 75, "O 2p": 18, "H 1s": 2, "the rest": 5}}, "ground_state": {"method": "r²SCAN+rVV10", "program": "our DFT code", "energy_above_hull_meV_per_atom": 178, "magnetic_order": "none"}, "notes_on_the_results": {"notes": ["The remaining notes are on the crystal's structure and ground state.", "Its volume ends 6% smaller than in the measured structure from which it began. The calculation leaves out thermal and zero-point expansion."]}, "run_times": {"this_property": ["Our DFT code, r²SCAN+rVV10 single point with density of states (58 atoms, 60 k-points, 420-point k-mesh for the density of states): 5.6 min on 16 vCPUs (Intel Xeon)."]}}